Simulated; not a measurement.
{"formula": "TiP2S8Cl2", "space_group": "P2_1/c", "property": "electric field gradients and quadrupole couplings", "method": {"name": "r²SCAN+rVV10", "program": "dft", "known_error": "In our tests on 74 crystals, 83 quadrupole couplings of various elements lay typically 10% from the measured ones, and within 25% four times in five, though small ones can be far off."}, "notes": ["The gradients are for atoms at rest. Vzz is the tensor's principal value of largest size. A coupling is the size of eQVzz/h, for the isotope's tabulated quadrupole moment Q (Stone, IAEA, INDC(NDS)-0833, 2021). A site's number counts its element's sites in the structure's order."], "caution": "Some of these results are doubtful; see the notes after them.", "structure": {"cell": {"a": 6.579, "b": 12.575, "c": 16.564, "beta": 110.95}, "sites": [["Ti", "4e", 0.185, 0.2356, 0.4655], ["P", "4e", 0.0595, 0.5934, 0.667], ["P", "4e", 0.2392, 0.1501, 0.1362], ["S", "4e", 0.0405, 0.5673, 0.362], ["S", "4e", 0.1223, 0.2025, 0.6022], ["S", "4e", 0.179, 0.6615, 0.5857], ["S", "4e", 0.2148, 0.169, 0.84], ["S", "4e", 0.2759, 0.5904, 0.7967], ["S", "4e", 0.3644, 0.0975, 0.0511], ["S", "4e", 0.4622, 0.1476, 0.2649], ["S", "4e", 0.5234, 0.5131, 0.7718], ["Cl", "4e", 0.0016, 0.0859, 0.4154], ["Cl", "4e", 0.5121, 0.1646, 0.4854]], "relaxed_in": "r²SCAN+rVV10", "starting_structure": "a calculated one from the Materials Project"}, "values": {"sites": {"Ti": {"Vzz_1e21_V_per_m2": 2.85, "asymmetry": 0.66, "isotope": "49Ti", "quadrupole_coupling_size_MHz": 17.0, "highest_NQR_line_MHz": 3.47}, "P1": {"Vzz_1e21_V_per_m2": -3.15, "asymmetry": 0.61}, "P2": {"Vzz_1e21_V_per_m2": -3.03, "asymmetry": 0.67}, "S1": {"Vzz_1e21_V_per_m2": -22.0, "asymmetry": 0.49, "isotope": "33S", "quadrupole_coupling_size_MHz": 36.9, "highest_NQR_line_MHz": 19.2}, "S2": {"Vzz_1e21_V_per_m2": 15.6, "asymmetry": 0.38, "isotope": "33S", "quadrupole_coupling_size_MHz": 26.2, "highest_NQR_line_MHz": 13.4}, "S3": {"Vzz_1e21_V_per_m2": 17.4, "asymmetry": 0.48, "isotope": "33S", "quadrupole_coupling_size_MHz": 29.2, "highest_NQR_line_MHz": 15.2}, "S4": {"Vzz_1e21_V_per_m2": 15.6, "asymmetry": 0.38, "isotope": "33S", "quadrupole_coupling_size_MHz": 26.1, "highest_NQR_line_MHz": 13.4}, "S5": {"Vzz_1e21_V_per_m2": -24.5, "asymmetry": 0.51, "isotope": "33S", "quadrupole_coupling_size_MHz": 41.0, "highest_NQR_line_MHz": 21.4}, "S6": {"Vzz_1e21_V_per_m2": 17.3, "asymmetry": 0.48, "isotope": "33S", "quadrupole_coupling_size_MHz": 29.0, "highest_NQR_line_MHz": 15.0}, "S7": {"Vzz_1e21_V_per_m2": -24.5, "asymmetry": 0.51, "isotope": "33S", "quadrupole_coupling_size_MHz": 41.1, "highest_NQR_line_MHz": 21.4}, "S8": {"Vzz_1e21_V_per_m2": -29.7, "asymmetry": 0.51, "isotope": "33S", "quadrupole_coupling_size_MHz": 49.8, "highest_NQR_line_MHz": 26.0}, "Cl1": {"Vzz_1e21_V_per_m2": 6.38, "asymmetry": 0.75, "Vzz_axis": "at 16° to its shortest bond (to Ti)", "isotope": "35Cl", "quadrupole_coupling_size_MHz": 12.6, "highest_NQR_line_MHz": 6.87}, "Cl2": {"Vzz_1e21_V_per_m2": 6.19, "asymmetry": 0.85, "Vzz_axis": "at 15° to its shortest bond (to Ti)", "isotope": "35Cl", "quadrupole_coupling_size_MHz": 12.2, "highest_NQR_line_MHz": 6.8}}}, "ground_state": {"method": "r²SCAN+rVV10", "program": "dft", "energy_above_hull_meV_per_atom": 0, "magnetic_order": "none"}, "notes_on_the_results": {"notes": ["By Löwdin's projections, Cl1's p orbital along the axis of Vzz holds 1.70 electrons, and the two across it 1.83 each on average; Cl2's p orbital along the axis of Vzz holds 1.71 electrons, and the two across it 1.83 each on average. These counts move charge from anions to cations, so they compare only between sites with like neighbours, and to about 0.03 electron. In our tests an imbalance of under 0.2 electron followed the gradient poorly.", "Where the asymmetry is near 1, Vzz's sign and axis say little.", "The remaining notes are on the crystal's structure and ground state.", "In our tests on crystals of molecules, so narrow a gap in r²SCAN+rVV10 was typically 25 to 40% narrower than HSE06's."]}, "run_times": {"this_property": ["r²SCAN+rVV10 single point with electric field gradients (52 atoms, 36 k-points): 41 s on 16 vCPUs (Intel Xeon).", "r²SCAN+rVV10 single point (52 atoms, 36 k-points): 70 s on 16 vCPUs (Intel Xeon).", "Together these used 30 vCPU-minutes."]}}